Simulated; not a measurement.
{"series": "Core levels of the products of the adsorption of BuSH on bare silicides and aluminides", "what_changes": "the compound", "about": "These values are gathered from the members' own records, and the series may have further members that aren't given here. A pair of members is compared in the methods that have both. The methods disagree on it if two put it in opposite orders, each by more than any stated margin, and it's otherwise too close to tell if one is within that margin. Signs are counted likewise. A percentage is null where the mean size is within the margin. Agreement between methods doesn't show that they're right.", "quantities": [{"quantity": "S 2p3/2 binding energy from the Fermi level, in eV", "methods_and_checks": ["Plane-wave PAW DFT in VASP 6.6.1, as the difference of total energies with and without a core hole, corrected on a surface for the hole's periodic images. Each functional takes the same structure, which r²SCAN+rVV10 in our DFT code relaxed, mostly from a learned potential's proposal. Each element's binding energies are tied to one measured line, so the functionals' agreement on their size shows little, and it's their changes between members that test them. The runs have a frozen core, and on our test molecules r²SCAN's 2p shifts of Al, Si, P and S were on average 6 to 7% larger than all-electron PySCF's, by up to 0.6 eV, and some metals' were off by as large a share or more. A small shift whose initial- and final-state parts nearly cancel can be off by a larger one. A member with unlike atoms of an element gives the sort that its note names. Unless the quantity names an element, that atom can be of another element from one member to the next, as the one that binds comes first. Outside metals each face has its own zero, its vacuum level, so a change of binding energy between faces includes that of their potentials, and spectra wouldn't show it as it stands. Members can differ in their site and coverage, and their own records have the known errors."], "members": [{"member": "bare NiSi(010), in the setting Pnma, whose b is the shortest axis", "note": "2p3/2 of S in C4H9S, bonded to C, and to 2 Si of the surface; its sort is unchecked against measurements", "r²SCAN": 162.76, "RPBE": 162.74, "PBEsol": 162.79}, {"member": "bare RuAl(110)", "note": "2p3/2 of S in C4H9S, bonded to C, and to 2 Ru of the surface; its sort is unchecked against measurements", "r²SCAN": 162.27, "RPBE": 162.32, "PBEsol": 162.39}], "agreement": {"margin": 0.1, "all methods": {"on_each_member's_sign": {"agree": 2, "disagree": 0}, "on_each_pair's_order": {"agree": 1, "disagree": 0}}, "RPBE against r²SCAN": {"on_each_member's_sign": {"agree": 2, "disagree": 0}, "on_each_pair's_order": {"agree": 1, "disagree": 0}, "mean_difference": 0.015, "mean_absolute_difference_as_percent_of_the_mean_size": 0.0, "mean_absolute_difference_in_changes_between_members_as_percent_of_their_mean_size": 14.3}, "PBEsol against r²SCAN": {"on_each_member's_sign": {"agree": 2, "disagree": 0}, "on_each_pair's_order": {"agree": 1, "disagree": 0}, "mean_difference": 0.075, "mean_absolute_difference_as_percent_of_the_mean_size": 0.0, "mean_absolute_difference_in_changes_between_members_as_percent_of_their_mean_size": 18.4}}}, {"quantity": "shift from free BuSH's S bonded to H and C, in eV", "methods_and_checks": ["Plane-wave PAW DFT in VASP 6.6.1, as the difference of total energies with and without a core hole, corrected on a surface for the hole's periodic images. Each functional takes the same structure, which r²SCAN+rVV10 in our DFT code relaxed, mostly from a learned potential's proposal. Each element's binding energies are tied to one measured line, so the functionals' agreement on their size shows little, and it's their changes between members that test them. The runs have a frozen core, and on our test molecules r²SCAN's 2p shifts of Al, Si, P and S were on average 6 to 7% larger than all-electron PySCF's, by up to 0.6 eV, and some metals' were off by as large a share or more. A small shift whose initial- and final-state parts nearly cancel can be off by a larger one. A member with unlike atoms of an element gives the sort that its note names. Unless the quantity names an element, that atom can be of another element from one member to the next, as the one that binds comes first. Outside metals each face has its own zero, its vacuum level, so a change of binding energy between faces includes that of their potentials, and spectra wouldn't show it as it stands. Members can differ in their site and coverage, and their own records have the known errors."], "members": [{"member": "bare NiSi(010), in the setting Pnma, whose b is the shortest axis", "note": "2p3/2 of S in C4H9S, bonded to C, and to 2 Si of the surface; counted from free BuSH's S bonded to H and C; its sort is unchecked against measurements", "r²SCAN": -1.56, "RPBE": -1.74, "PBEsol": -1.56}, {"member": "bare RuAl(110)", "note": "2p3/2 of S in C4H9S, bonded to C, and to 2 Ru of the surface; counted from free BuSH's S bonded to H and C; its sort is unchecked against measurements", "r²SCAN": -2.03, "RPBE": -2.11, "PBEsol": -1.89}], "agreement": {"margin": 0.1, "all methods": {"on_each_member's_sign": {"agree": 2, "disagree": 0}, "on_each_pair's_order": {"agree": 1, "disagree": 0}}, "RPBE against r²SCAN": {"on_each_member's_sign": {"agree": 2, "disagree": 0}, "on_each_pair's_order": {"agree": 1, "disagree": 0}, "mean_difference": -0.13, "mean_absolute_difference_as_percent_of_the_mean_size": 7.2, "mean_absolute_difference_in_changes_between_members_as_percent_of_their_mean_size": 21.3}, "PBEsol against r²SCAN": {"on_each_member's_sign": {"agree": 2, "disagree": 0}, "on_each_pair's_order": {"agree": 1, "disagree": 0}, "mean_difference": 0.07, "mean_absolute_difference_as_percent_of_the_mean_size": 3.9, "mean_absolute_difference_in_changes_between_members_as_percent_of_their_mean_size": 29.8}}}, {"quantity": "C 1s binding energy from the Fermi level, in eV", "methods_and_checks": ["Plane-wave PAW DFT in VASP 6.6.1, as the difference of total energies with and without a core hole, corrected on a surface for the hole's periodic images. Each functional takes the same structure, which r²SCAN+rVV10 in our DFT code relaxed, mostly from a learned potential's proposal. Each element's binding energies are tied to one measured line, so the functionals' agreement on their size shows little, and it's their changes between members that test them. The runs have a frozen core, and on our test molecules r²SCAN's 2p shifts of Al, Si, P and S were on average 6 to 7% larger than all-electron PySCF's, by up to 0.6 eV, and some metals' were off by as large a share or more. A small shift whose initial- and final-state parts nearly cancel can be off by a larger one. A member with unlike atoms of an element gives the sort that its note names. Unless the quantity names an element, that atom can be of another element from one member to the next, as the one that binds comes first. Outside metals each face has its own zero, its vacuum level, so a change of binding energy between faces includes that of their potentials, and spectra wouldn't show it as it stands. Members can differ in their site and coverage, and their own records have the known errors."], "members": [{"member": "bare NiSi(010), in the setting Pnma, whose b is the shortest axis", "note": "1s of C in C4H9S, bonded to 2 H, C and S; its sort is unchecked against measurements", "r²SCAN": 284.89, "RPBE": 284.84, "PBEsol": 284.86}, {"member": "bare RuAl(110)", "note": "1s of C in C4H9S, bonded to 2 H, C and S; its sort is unchecked against measurements", "r²SCAN": 284.49, "RPBE": 284.48, "PBEsol": 284.53}], "agreement": {"margin": 0.1, "all methods": {"on_each_member's_sign": {"agree": 2, "disagree": 0}, "on_each_pair's_order": {"agree": 1, "disagree": 0}}, "RPBE against r²SCAN": {"on_each_member's_sign": {"agree": 2, "disagree": 0}, "on_each_pair's_order": {"agree": 1, "disagree": 0}, "mean_difference": -0.03, "mean_absolute_difference_as_percent_of_the_mean_size": 0.0, "mean_absolute_difference_in_changes_between_members_as_percent_of_their_mean_size": 10.0}, "PBEsol against r²SCAN": {"on_each_member's_sign": {"agree": 2, "disagree": 0}, "on_each_pair's_order": {"agree": 1, "disagree": 0}, "mean_difference": 0.005, "mean_absolute_difference_as_percent_of_the_mean_size": 0.0, "mean_absolute_difference_in_changes_between_members_as_percent_of_their_mean_size": 17.5}}}, {"quantity": "shift from free BuSH's C bonded to 2 H, C and S, in eV", "methods_and_checks": ["Plane-wave PAW DFT in VASP 6.6.1, as the difference of total energies with and without a core hole, corrected on a surface for the hole's periodic images. Each functional takes the same structure, which r²SCAN+rVV10 in our DFT code relaxed, mostly from a learned potential's proposal. Each element's binding energies are tied to one measured line, so the functionals' agreement on their size shows little, and it's their changes between members that test them. The runs have a frozen core, and on our test molecules r²SCAN's 2p shifts of Al, Si, P and S were on average 6 to 7% larger than all-electron PySCF's, by up to 0.6 eV, and some metals' were off by as large a share or more. A small shift whose initial- and final-state parts nearly cancel can be off by a larger one. A member with unlike atoms of an element gives the sort that its note names. Unless the quantity names an element, that atom can be of another element from one member to the next, as the one that binds comes first. Outside metals each face has its own zero, its vacuum level, so a change of binding energy between faces includes that of their potentials, and spectra wouldn't show it as it stands. Members can differ in their site and coverage, and their own records have the known errors."], "members": [{"member": "bare NiSi(010), in the setting Pnma, whose b is the shortest axis", "note": "1s of C in C4H9S, bonded to 2 H, C and S; counted from free BuSH's C bonded to 2 H, C and S; its sort is unchecked against measurements", "r²SCAN": -1.67, "RPBE": -1.83, "PBEsol": -1.74}, {"member": "bare RuAl(110)", "note": "1s of C in C4H9S, bonded to 2 H, C and S; counted from free BuSH's C bonded to 2 H, C and S; its sort is unchecked against measurements", "r²SCAN": -2.05, "RPBE": -2.14, "PBEsol": -2.01}], "agreement": {"margin": 0.1, "all methods": {"on_each_member's_sign": {"agree": 2, "disagree": 0}, "on_each_pair's_order": {"agree": 1, "disagree": 0}}, "RPBE against r²SCAN": {"on_each_member's_sign": {"agree": 2, "disagree": 0}, "on_each_pair's_order": {"agree": 1, "disagree": 0}, "mean_difference": -0.125, "mean_absolute_difference_as_percent_of_the_mean_size": 6.7, "mean_absolute_difference_in_changes_between_members_as_percent_of_their_mean_size": 18.4}, "PBEsol against r²SCAN": {"on_each_member's_sign": {"agree": 2, "disagree": 0}, "on_each_pair's_order": {"agree": 1, "disagree": 0}, "mean_difference": -0.015, "mean_absolute_difference_as_percent_of_the_mean_size": 3.0, "mean_absolute_difference_in_changes_between_members_as_percent_of_their_mean_size": 28.9}}}, {"quantity": "shift from free BuSH's C bonded to 2 H and 2 C, in eV", "methods_and_checks": ["Plane-wave PAW DFT in VASP 6.6.1, as the difference of total energies with and without a core hole, corrected on a surface for the hole's periodic images. Each functional takes the same structure, which r²SCAN+rVV10 in our DFT code relaxed, mostly from a learned potential's proposal. Each element's binding energies are tied to one measured line, so the functionals' agreement on their size shows little, and it's their changes between members that test them. The runs have a frozen core, and on our test molecules r²SCAN's 2p shifts of Al, Si, P and S were on average 6 to 7% larger than all-electron PySCF's, by up to 0.6 eV, and some metals' were off by as large a share or more. A small shift whose initial- and final-state parts nearly cancel can be off by a larger one. A member with unlike atoms of an element gives the sort that its note names. Unless the quantity names an element, that atom can be of another element from one member to the next, as the one that binds comes first. Outside metals each face has its own zero, its vacuum level, so a change of binding energy between faces includes that of their potentials, and spectra wouldn't show it as it stands. Members can differ in their site and coverage, and their own records have the known errors."], "members": [{"member": "bare NiSi(010), in the setting Pnma, whose b is the shortest axis", "note": "1s of C in C4H9S, bonded to 2 H and 2 C; counted from free BuSH's C bonded to 2 H and 2 C (the mean of 2 such atoms, at 290.67 eV in r²SCAN); its own record has a doubt; its sort is unchecked against measurements. With a hole in every cell the work function is under 2 eV, so the species probably draws too many electrons.", "r²SCAN": -0.97, "RPBE": -1.04, "PBEsol": -1.01}, {"member": "bare RuAl(110)", "note": "1s of C in C4H9S, bonded to 2 H and 2 C; counted from free BuSH's C bonded to 2 H and 2 C (the mean of 2 such atoms, at 290.67 eV in r²SCAN); its sort is unchecked against measurements", "r²SCAN": -1.22, "RPBE": -1.32, "PBEsol": -1.22}], "agreement": {"margin": 0.1, "all methods": {"on_each_member's_sign": {"agree": 2, "disagree": 0}, "on_each_pair's_order": {"agree": 1, "disagree": 0}}, "RPBE against r²SCAN": {"on_each_member's_sign": {"agree": 2, "disagree": 0}, "on_each_pair's_order": {"agree": 1, "disagree": 0}, "mean_difference": -0.085, "mean_absolute_difference_as_percent_of_the_mean_size": 7.8, "mean_absolute_difference_in_changes_between_members_as_percent_of_their_mean_size": 12.0}, "PBEsol against r²SCAN": {"on_each_member's_sign": {"agree": 2, "disagree": 0}, "on_each_pair's_order": {"agree": 1, "disagree": 0}, "mean_difference": -0.02, "mean_absolute_difference_as_percent_of_the_mean_size": 1.8, "mean_absolute_difference_in_changes_between_members_as_percent_of_their_mean_size": 16.0}}}, {"quantity": "shift from free BuSH's C bonded to 3 H and C, in eV", "methods_and_checks": ["Plane-wave PAW DFT in VASP 6.6.1, as the difference of total energies with and without a core hole, corrected on a surface for the hole's periodic images. Each functional takes the same structure, which r²SCAN+rVV10 in our DFT code relaxed, mostly from a learned potential's proposal. Each element's binding energies are tied to one measured line, so the functionals' agreement on their size shows little, and it's their changes between members that test them. The runs have a frozen core, and on our test molecules r²SCAN's 2p shifts of Al, Si, P and S were on average 6 to 7% larger than all-electron PySCF's, by up to 0.6 eV, and some metals' were off by as large a share or more. A small shift whose initial- and final-state parts nearly cancel can be off by a larger one. A member with unlike atoms of an element gives the sort that its note names. Unless the quantity names an element, that atom can be of another element from one member to the next, as the one that binds comes first. Outside metals each face has its own zero, its vacuum level, so a change of binding energy between faces includes that of their potentials, and spectra wouldn't show it as it stands. Members can differ in their site and coverage, and their own records have the known errors."], "members": [{"member": "bare NiSi(010), in the setting Pnma, whose b is the shortest axis", "note": "1s of C in C4H9S, bonded to 3 H and C; counted from free BuSH's C bonded to 3 H and C; its own record has a doubt; its sort is unchecked against measurements. With a hole in every cell the work function is under 2 eV, so the species probably draws too many electrons.", "r²SCAN": -0.86, "RPBE": -0.85, "PBEsol": -0.85}, {"member": "bare RuAl(110)", "note": "1s of C in C4H9S, bonded to 3 H and C; counted from free BuSH's C bonded to 3 H and C; its sort is unchecked against measurements", "r²SCAN": -1.24, "RPBE": -1.35, "PBEsol": -1.29}], "agreement": {"margin": 0.1, "all methods": {"on_each_member's_sign": {"agree": 2, "disagree": 0}, "on_each_pair's_order": {"agree": 1, "disagree": 0}}, "RPBE against r²SCAN": {"on_each_member's_sign": {"agree": 2, "disagree": 0}, "on_each_pair's_order": {"agree": 1, "disagree": 0}, "mean_difference": -0.05, "mean_absolute_difference_as_percent_of_the_mean_size": 5.7, "mean_absolute_difference_in_changes_between_members_as_percent_of_their_mean_size": 31.6}, "PBEsol against r²SCAN": {"on_each_member's_sign": {"agree": 2, "disagree": 0}, "on_each_pair's_order": {"agree": 1, "disagree": 0}, "mean_difference": -0.02, "mean_absolute_difference_as_percent_of_the_mean_size": 2.9, "mean_absolute_difference_in_changes_between_members_as_percent_of_their_mean_size": 15.8}}}, {"quantity": "shift from the substrate's own line, of a surface atom that the species has changed, in eV", "methods_and_checks": ["Plane-wave PAW DFT in VASP 6.6.1, as the difference of total energies with and without a core hole, corrected on a surface for the hole's periodic images. Each functional takes the same structure, which r²SCAN+rVV10 in our DFT code relaxed, mostly from a learned potential's proposal. Each element's binding energies are tied to one measured line, so the functionals' agreement on their size shows little, and it's their changes between members that test them. The runs have a frozen core, and on our test molecules r²SCAN's 2p shifts of Al, Si, P and S were on average 6 to 7% larger than all-electron PySCF's, by up to 0.6 eV, and some metals' were off by as large a share or more. A small shift whose initial- and final-state parts nearly cancel can be off by a larger one. A member with unlike atoms of an element gives the sort that its note names. Unless the quantity names an element, that atom can be of another element from one member to the next, as the one that binds comes first. Outside metals each face has its own zero, its vacuum level, so a change of binding energy between faces includes that of their potentials, and spectra wouldn't show it as it stands. Members can differ in their site and coverage, and their own records have the known errors."], "members": [{"member": "bare NiSi(010), in the setting Pnma, whose b is the shortest axis", "note": "2p3/2 of surface Si bonded to 4 Ni and Si, and to S of the species; its sort is unchecked against measurements", "r²SCAN": 0.0, "RPBE": -0.03, "PBEsol": -0.01}, {"member": "bare RuAl(110)", "note": "3d5/2 of surface Ru bonded to 6 Al and 4 Ru, and to S of the species; its sort is unchecked against measurements", "r²SCAN": 0.33, "RPBE": 0.29, "PBEsol": 0.29}], "agreement": {"margin": 0.1, "all methods": {"on_each_member's_sign": {"agree": 1, "disagree": 0, "too_close_to_tell": 1}, "on_each_pair's_order": {"agree": 1, "disagree": 0}}, "RPBE against r²SCAN": {"on_each_member's_sign": {"agree": 1, "disagree": 0, "too_close_to_tell": 1}, "on_each_pair's_order": {"agree": 1, "disagree": 0}, "mean_difference": -0.035, "mean_absolute_difference_as_percent_of_the_mean_size": 21.2, "mean_absolute_difference_in_changes_between_members_as_percent_of_their_mean_size": 3.0}, "PBEsol against r²SCAN": {"on_each_member's_sign": {"agree": 1, "disagree": 0, "too_close_to_tell": 1}, "on_each_pair's_order": {"agree": 1, "disagree": 0}, "mean_difference": -0.025, "mean_absolute_difference_as_percent_of_the_mean_size": 15.2, "mean_absolute_difference_in_changes_between_members_as_percent_of_their_mean_size": 9.1}}}]}